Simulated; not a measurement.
{"formula": "Ca3Ir2Si4", "space_group": "C2/m", "property": "optical response and colour of a metal", "method": {"name": "r²SCAN", "program": "dft", "known_error": "In our tests on 21 metals, its reflectance near 633 nm missed the measured one by 4 percentage points in the median, but by 19 to 28 in copper, TiN and AuAl₂, and in an earlier test by 38 in VN."}, "notes": ["The spectrum is that of independent particles, without local fields or spin–orbit coupling. The free electrons' damping isn't calculated, but taken as 0.1 eV. The transitions between bands are smeared by 0.1 eV, and their lifetimes, which would smooth peaks and dips, are left out.", "A reflectance is a flat surface's at normal incidence, and the colour is that of its mirror reflection in daylight. They and ε are means over polarisations. The film is free-standing and has that mean ε, and the sunlight is AM1.5G. The sphere is far smaller than the wavelength, and a value for a range is a mean over photon energy. The dip is the lowest clear local minimum from 390 to 750 nm, and its place is only rough.", "The lowest plasmon is taken as the first energy at which ε₁ rises through zero with an ε₂ under 2, or under 5 if that zero is sharp. The strongest peak of energy loss can lie far higher. Over 8 eV ε₁ often grazes zero, so the plasmon can be many eV wide, and another zero could have counted. Its energy hasn't been tested against measurement."], "structure": {"cell": {"a": 11.078, "b": 4.142, "c": 8.019, "beta": 106.98}, "sites": [["Ca", "2a", 0, 0, 0], ["Ca", "4i", 0.3933, 0, 0.3068], ["Ir", "4i", 0.307, 0, 0.6424], ["Si", "4i", 0.111, 0, 0.409], ["Si", "4i", 0.2715, 0, 0.9197]], "relaxed_in": "r²SCAN", "starting_structure": "a calculated one from the Alexandria database"}, "values": {"unscreened_plasma_energy_of_free_electrons_eV": 3.14, "least_unscreened_plasma_energy_over_polarisations_eV": 2.2, "polarisation_of_plasmon_and_onset": "in the direction in which the crystal conducts best", "lowest_plasmon_eV": 16.21, "interband_onset_eV": null, "reflectance_percent": {"450 nm": 41, "550 nm": 44, "633 nm": 42, "650 nm": 42}, "permittivity_at_633_nm": {"ε1": 4.2, "ε2": 14}, "dip_in_reflectance": {"wavelength_nm": 490, "reflectance_percent": 38}, "interband_ε2": {"0.5 eV": 37, "0.75 eV": 27, "1 eV": 21, "1.25 eV": 20, "1.5 eV": 16, "2 eV": 14, "3 eV": 11, "5 eV": 7.3}, "colour_CIELAB": {"L*": 71, "a*": 0, "b*": 3, "C*": 3}, "sunlight_absorbed_by_an_opaque_piece_percent": 52, "daylight_through_a_10_nm_film_percent": 34, "width_of_hyperbolic_range_eV": 0.0, "absorption_of_a_small_sphere_in_water_um2_per_um3": {"400 to 700 nm": 16, "700 to 1350 nm": 7.4}, "mean_interband_ε2_from_800_to_2500_nm": 23}, "ground_state": {"method": "r²SCAN", "program": "dft", "energy_above_hull_meV_per_atom": 68, "magnetic_order": "none"}, "notes_on_the_results": {"notes": ["The free electrons' plasma energy is 3.14 eV (3.8 along b, 3.2 at 23° from a and 2.2 at 40° from c). The plasmon is given for light polarised in the direction in which the crystal conducts best. That polarisation's ε₁ first rises through zero at 1.75 eV, but with an ε₂ of 15 that is too damped to count as a plasmon. The lowest zero that is sharp, or has little loss, is the plasmon at 16.21 eV.", "For light polarised in the direction in which the crystal conducts best, the ε₂ of the transitions between bands is already over 1 at 0.3 eV, the lowest energy that is looked at, so no onset is given. A clear window, in which it stays under 1 just above the plasmon, is looked for only where the plasmon lies under 5 eV.", "At 633 nm, by axis, ε is 1.0 + 12i at 22° from a, 3.3 + 14i along b and 8.3 + 14i at 39° from c. Depending on the polarisation, the reflectance runs from 36 to 46%, a contrast of 10 points.", "The absorption of a small sphere of it in water has no strong, clear peak between 0.5 and 5 eV, but rises to 56 μm² per μm³ by 5 eV. The sphere's plasmon needs ε₁ near −3.5 and a small ε₂.", "From 2.99 eV to 6.73 eV, ε₁ is negative for one polarisation and positive for another, and that is the widest of several such stretches. But to count as hyperbolic it has to be larger in size than ε₂ in both, and no such range is 0.05 eV wide. Within that stretch it comes nearest at 3.96 eV, where ε is −2.7 + 8.6i along b and 3.1 + 9.0i at 4° from a."]}, "run_times": {"this_property": ["r²SCAN single point with independent-particle optics (9 atoms, 392 k-points, 196-point k-mesh for the optics, 118 bands, k·p interpolation between the k-points): 30 s on 16 vCPUs (AMD EPYC)."]}}